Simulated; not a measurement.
{"material": "bilayer InSe", "family": "van der Waals bilayers", "design": {"layer": "InSe"}, "joint": "bilayer InSe", "method": "Two layers in vacuum, at 0 K, with their atoms and lattice relaxed in r²SCAN+rVV10 (PAW, 500 eV, and 700 eV for the lattice). They are also pressed up to 1.2 Å closer and relaxed again, and the lower minimum is kept. Stiffnesses are those between the layers' centres of mass, with each plane of atoms free to move as a whole, and that for shear is the mean of two directions. The parted layers keep the joint's lattice. Where a crystal has two unlike gaps that alternate, only one is calculated. Band gaps are found on a k-mesh, where any spin–orbit shift is r²SCAN's, and any shift to HSE06 is interpolated from a mesh that may be coarser. Energies and forces have no spin–orbit coupling or dipole correction. No other stacking, magnetic order or charge-density wave is sought.", "check_against_measurements": {"summary": "Against the shear modes of few-layer graphene, hBN and 18 stacks of chalcogenides, measured by Raman scattering or pump and probe, the mean shear stiffness was 38% off in a change between two of them, and it met the check's bar only without Bi₂Te₃ (Zhao et al., 2014), which had been set aside beforehand. It was too low in every case, and by 26 to 62% in the tellurides, among them MnBi₂Te₄ (Bartram et al., 2022), the only magnet or ternary, and one crystal's softer direction was threefold off (Froehlicher et al., 2017). Against breathing modes the normal stiffness was too low in 17 of 20 crystals, and most of its error is from Bi₂Te₃ and MnBi₂Te₄, whose measurements others contradict. The gap was 0.15 Å wider on average than 26 bulk crystals' (Crystallography Open Database), or 0.08 Å without the four whose outermost atoms are pnictogens. The work of separation missed its bar, and at 0.19 J/m² off in a change did no better than predicting none.", "properties": {"shear stiffness": {"bar": "met", "least_change_taken_as_resolved": "40%"}, "normal stiffness": {"bar": "missed, with an error in a change of 76% on all 20 crystals, against a bar of 28%, and 104% for predicting no change", "least_change_taken_as_resolved": "80%"}, "gap between the layers": {"bar": "missed, with an error in a change of 0.33 Å, against a bar of 0.15, and 0.64 for predicting no change", "least_change_taken_as_resolved": "0.35 Å"}}, "failed": {"work of separation": "an error in a change of 0.19 J/m², against a bar of 0.10 and 0.19 for predicting no change"}}, "start": "The layers began as they lie in a measured crystal (the Crystallography Open Database's entry 1534648; Phys. Rev. B 48, 14135, 1993). Their gap began at 2.96 Å. Once relaxed, they were pressed 1.2 Å closer and relaxed again, which led to the same energy, within 0.002 J/m².", "spins": "The calculation has no spin polarisation.", "k_mesh": [16, 16], "values": {"normal_stiffness_GPa_per_nm": 39.6, "breathing_mode_per_cm": 22.0, "breathing_mode_share_of_rigid_motion": 1.0, "shear_stiffness_GPa_per_nm": 12.4, "shear_modes_per_cm": [12.2, 12.2], "gap_between_outermost_nuclei_angstrom": 3.111, "nearest_atoms": "Se–Se", "nearest_distance_angstrom": 3.88, "work_of_separation_J_per_m2": 0.241, "rigid_pull_angstrom_and_J_per_m2": [[-0.3605, 0.0391], [-0.1805, 0.0083], [-0.0005, 0.0], [0.1795, 0.0058], [0.3595, 0.0197], [0.5395, 0.0377], [0.7195, 0.0572], [0.8995, 0.0766], [1.0795, 0.0948]], "one_layer_as_it_lies_in_the_joint": {"method": "HSE06 plus r²SCAN's spin–orbit shift", "band_gap_eV": 2.41}, "bilayer": {"method": "HSE06 plus r²SCAN's spin–orbit shift", "band_gap_eV": 1.86}}, "structure_before_relaxing": {"lattice_angstrom": [[4.0, 0.0, 0.0], [-2.0, 3.4641, 0.0], [0.0, 0.0, 29.16]], "symbols": ["In", "Se", "In", "Se", "In", "Se", "In", "Se"], "positions_angstrom": [[0.0, 0.0, 11.821], [0.0, 2.309, 13.098], [0.0, 0.0, 9.022], [0.0, 2.309, 7.746], [2.0, 1.155, 20.138], [0.0, 0.0, 21.414], [2.0, 1.155, 17.338], [0.0, 0.0, 16.062]], "layer": [0, 0, 0, 0, 1, 1, 1, 1]}, "structure": {"lattice_angstrom": [[4.0123, 0.0, 0.0], [-2.0062, 3.4748, 0.0], [0.0, 0.0, 29.16]], "symbols": ["In", "Se", "In", "Se", "In", "Se", "In", "Se"], "positions_angstrom": [[0.0, 0.0, 11.753], [0.0, 2.317, 13.025], [0.0, 0.0, 8.968], [0.0, 2.317, 7.696], [2.006, 1.158, 20.193], [0.0, 0.0, 21.465], [2.006, 1.158, 17.407], [0.0, 0.0, 16.136]], "layer": [0, 0, 0, 0, 1, 1, 1, 1]}, "run_times": ["r²SCAN+rVV10 relaxation of the lattice in the DFT code, 2 runs (8 atoms): 97 to 111 s each on 16 vCPUs (AMD EPYC, Intel Xeon).", "r²SCAN+rVV10 relaxation (8 atoms): 16 s on 16 vCPUs (Intel Xeon).", "r²SCAN+rVV10 relaxation, 2 runs (4 atoms): 26 to 46 s each on 4 vCPUs (Intel Xeon).", "r²SCAN+rVV10 single points, 6 runs (8 atoms): 40 to 301 s each on 16 vCPUs (AMD EPYC, Intel Xeon).", "r²SCAN+rVV10 band edges, 4 runs (4 to 8 atoms): 5 to 15 s each on 16 vCPUs (AMD EPYC, Intel Xeon).", "r²SCAN spin–orbit band edges, 2 runs (4 to 8 atoms): 21 to 99 s each on 16 vCPUs (AMD EPYC, Intel Xeon).", "HSE06 band edges, 2 runs (4 to 8 atoms): 21 to 47 s each on 16 vCPUs (Intel Xeon)."]}